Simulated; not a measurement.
{"material": "amorphous Zr₀.₇Al₀.₃O₁.₅₉N₀.₁₈ on GaN", "family": "amorphous insulators on GaN and silicon carbide", "design": {"channel": "GaN", "host": "Zr", "guest": "Al", "share": 0.3, "nitrogen": 0.1}, "what": "one periodic stack of amorphous Zr₀.₇Al₀.₃O₁.₅₉N₀.₁₈ and GaN(0001), with two interfaces", "formula": "Al12Ga120Zr28H18N128O71", "method": "Quenched from the melt with the learned potential PET-MAD, and partly relaxed in r²SCAN with the channel's inner planes held. The barriers use this stack's line-up, HSE06 edges for the channel, and dielectric-dependent PBE0 edges for the vibrating glass. The channel is two mirrored halves, whose backs are capped with hydrogen and face each other across a gap.", "check_against_measurements": {"summary": "Barriers for holes were compared with 18 photoemission values from three groups, mostly of simple oxides on GaN. A change of insulator within one group's values was 0.63 eV off, against 1.03 eV for predicting no change, but among the metal oxides alone it was hardly better than predicting no change. Barriers for electrons failed the same check (1.6 eV off, no better than no change), and oxynitrides, the interface's own dipole and the other properties are unchecked.", "properties": {"barrier for holes": {"bar": "missed, with an error in a change of 0.63 eV, where 0.5 was allowed and predicting no change gives 1.03", "least_change_taken_as_resolved": "0.65 eV"}}, "failed": {"barrier for electrons": "an error in a change of 1.63 eV, against a bar of 0.50 and 1.60 for predicting no change"}}, "known_limit": "Against 12 measured cases on GaN and SiC, ten of this method's conduction edges were within about 0.8 eV, as often high as low. MgO's was about 3 eV too low, and that of an oxide of Al and Ti 1.5 eV too high. So a change in the barrier for electrons between insulators was no better than predicting none.", "caveats": ["By our own rule, a cell is partly crystallised if its cations' strongest Bragg peak is over half a perfect crystal's. Glassy ones have 0.15 to 0.4 of it, and some lie between.", "The hybrid's gaps of these glasses can miss those of real films by about 2 eV either way. Silica's is 9.9 eV against a measured 8.9 (Afanas'ev and Stesmans, 2000), and MgO's barriers on GaN are 2.3 eV for holes and 0.1 for electrons, against a measured 1.2 and 2.8 (Supardan and colleagues, 2019)."], "against_photoemission": "This very pair wasn't compared. In the check's ZrO₂ on GaN, the insulator's conduction edge over the channel's valence edge is 0.32 eV below one group's measured value, and the barrier for holes is 0.75 eV above one group's measured value. Nitrogen moves the valence edge, and this design may miss by another amount.", "quench_ps": 13.8, "partly_crystallised": false, "strongest_bragg_peak_of_the_cations": 0.272, "barriers_ev": {"electrons": 1.565, "holes": 0.39}, "r2scan_gap_at_one_k_point_ev": 1.663, "largest_force_left_ev_angstrom": 0.069, "structure_from_learned_potential": {"lattice_angstrom": [[9.567, 5.524, 0.0], [-9.567, 5.524, 0.0], [0.0, 0.0, 45.355]], "sites_fractional": [["Ga", 0.0009, 0.4991, 0.6182], ["Ga", 0.1669, 0.8354, 0.6209], ["Ga", 0.001, 0.9965, 0.6176], ["Ga", 0.1636, 0.3346, 0.6174], ["Ga", 0.3372, 0.6695, 0.6199], ["Ga", 0.3321, 0.17, 0.6152], ["Ga", 0.4991, 0.5, 0.6172], ["Ga", 0.6679, 0.8339, 0.6183], ["Ga", 0.4953, 0.0028, 0.6196], ["Ga", 0.6678, 0.3359, 0.6172], ["Ga", 0.8368, 0.6658, 0.6182], ["Ga", 0.8356, 0.1677, 0.6171], ["N", 0.1706, 0.6699, 0.6064], ["N", 0.3308, 0.9996, 0.6041], ["N", 0.1628, 0.1671, 0.6039], ["N", 0.3345, 0.5034, 0.6041], ["N", 0.502, 0.8379, 0.6057], ["N", 0.501, 0.3363, 0.6028], ["N", 0.6684, 0.6672, 0.6051], ["N", 0.8334, 0.9969, 0.6038], ["N", 0.6644, 0.1654, 0.6053], ["N", 0.8351, 0.501, 0.6035], ["N", 0.0018, 0.8306, 0.6041], ["N", 0.9992, 0.3347, 0.603], ["Ga", 0.1674, 0.6676, 0.5623], ["Ga", 0.3327, 0.9989, 0.5613], ["Ga", 0.1656, 0.1667, 0.5609], ["Ga", 0.3335, 0.5008, 0.5613], ["Ga", 0.5002, 0.834, 0.5619], ["Ga", 0.5006, 0.3341, 0.5605], ["Ga", 0.6673, 0.6668, 0.5615], ["Ga", 0.8334, 0.9992, 0.5611], ["Ga", 0.666, 0.1661, 0.5616], ["Ga", 0.8338, 0.5004, 0.561], ["Ga", 0.0007, 0.8328, 0.5614], ["Ga", 0.9999, 0.3338, 0.5608], ["N", 0.0, 0.5, 0.5473], ["N", 0.1667, 0.8333, 0.5473], ["N", 0.0, 0.0, 0.5473], ["N", 0.1667, 0.3333, 0.5473], ["N", 0.3333, 0.6667, 0.5473], ["N", 0.3333, 0.1667, 0.5473], ["N", 0.5, 0.5, 0.5473], ["N", 0.6667, 0.8333, 0.5473], ["N", 0.5, 0.0, 0.5473], ["N", 0.6667, 0.3333, 0.5473], ["N", 0.8333, 0.6667, 0.5473], ["N", 0.8333, 0.1667, 0.5473], ["Ga", 0.0, 0.5, 0.5041], ["Ga", 0.1667, 0.8333, 0.5041], ["Ga", 0.0, 0.0, 0.5041], ["Ga", 0.1667, 0.3333, 0.5041], ["Ga", 0.3333, 0.6667, 0.5041], ["Ga", 0.3333, 0.1667, 0.5041], ["Ga", 0.5, 0.5, 0.5041], ["Ga", 0.6667, 0.8333, 0.5041], ["Ga", 0.5, 0.0, 0.5041], ["Ga", 0.6667, 0.3333, 0.5041], ["Ga", 0.8333, 0.6667, 0.5041], ["Ga", 0.8333, 0.1667, 0.5041], ["N", 0.1667, 0.6667, 0.49], ["N", 0.3333, 1.0, 0.49], ["N", 0.1667, 0.1667, 0.49], ["N", 0.3333, 0.5, 0.49], ["N", 0.5, 0.8333, 0.49], ["N", 0.5, 0.3333, 0.49], ["N", 0.6667, 0.6667, 0.49], ["N", 0.8333, 1.0, 0.49], ["N", 0.6667, 0.1667, 0.49], ["N", 0.8333, 0.5, 0.49], ["N", 0.0, 0.8333, 0.49], ["N", 1.0, 0.3333, 0.49], ["Ga", 0.1667, 0.6667, 0.4468], ["Ga", 0.3333, 1.0, 0.4468], ["Ga", 0.1667, 0.1667, 0.4468], ["Ga", 0.3333, 0.5, 0.4468], ["Ga", 0.5, 0.8333, 0.4468], ["Ga", 0.5, 0.3333, 0.4468], ["Ga", 0.6667, 0.6667, 0.4468], ["Ga", 0.8333, 1.0, 0.4468], ["Ga", 0.6667, 0.1667, 0.4468], ["Ga", 0.8333, 0.5, 0.4468], ["Ga", 0.0, 0.8333, 0.4468], ["Ga", 1.0, 0.3333, 0.4468], ["N", 0.0, 0.5, 0.4327], ["N", 0.1667, 0.8333, 0.4327], ["N", 0.0, 0.0, 0.4327], ["N", 0.1667, 0.3333, 0.4327], ["N", 0.3333, 0.6667, 0.4327], ["N", 0.3333, 0.1667, 0.4327], ["N", 0.5, 0.5, 0.4327], ["N", 0.6667, 0.8333, 0.4327], ["N", 0.5, 0.0, 0.4327], ["N", 0.6667, 0.3333, 0.4327], ["N", 0.8333, 0.6667, 0.4327], ["N", 0.8333, 0.1667, 0.4327], ["Ga", 0.0, 0.5, 0.3896], ["Ga", 0.1667, 0.8333, 0.3896], ["Ga", 0.0, 0.0, 0.3896], ["Ga", 0.1667, 0.3333, 0.3896], ["Ga", 0.3333, 0.6667, 0.3896], ["Ga", 0.3333, 0.1667, 0.3896], ["Ga", 0.5, 0.5, 0.3896], ["Ga", 0.6667, 0.8333, 0.3896], ["Ga", 0.5, 0.0, 0.3896], ["Ga", 0.6667, 0.3333, 0.3896], ["Ga", 0.8333, 0.6667, 0.3896], ["Ga", 0.8333, 0.1667, 0.3896], ["N", 0.1667, 0.6667, 0.3755], ["N", 0.3333, 1.0, 0.3755], ["N", 0.1667, 0.1667, 0.3755], ["N", 0.3333, 0.5, 0.3755], ["N", 0.5, 0.8333, 0.3755], ["N", 0.5, 0.3333, 0.3755], ["N", 0.6667, 0.6667, 0.3755], ["N", 0.8333, 1.0, 0.3755], ["N", 0.6667, 0.1667, 0.3755], ["N", 0.8333, 0.5, 0.3755], ["N", 0.0, 0.8333, 0.3755], ["N", 1.0, 0.3333, 0.3755], ["H", 0.3333, 1.0, 0.353], ["H", 0.1667, 0.1667, 0.353], ["H", 0.3333, 0.5, 0.353], ["H", 0.5, 0.8333, 0.353], ["H", 0.6667, 0.6667, 0.353], ["H", 0.6667, 0.1667, 0.353], ["H", 0.8333, 0.5, 0.353], ["H", 0.0, 0.8333, 0.353], ["H", 1.0, 0.3333, 0.353], ["Ga", 0.993, 0.4975, 0.0], ["Ga", 0.1684, 0.8443, 0.9996], ["Ga", 0.0041, 0.0049, 0.004], ["Ga", 0.1661, 0.3362, 0.9986], ["Ga", 0.3278, 0.6663, 0.0001], ["Ga", 0.3374, 0.1762, 0.0009], ["Ga", 0.4993, 0.5064, 0.9999], ["Ga", 0.6674, 0.8323, 0.0019], ["Ga", 0.4993, 0.0027, 0.0013], ["Ga", 0.6634, 0.336, 0.0019], ["Ga", 0.8373, 0.6711, 0.9984], ["Ga", 0.8333, 0.1691, 0.0026], ["N", 0.1616, 0.6706, 0.0127], ["N", 0.3344, 0.0067, 0.0148], ["N", 0.1689, 0.1737, 0.015], ["N", 0.332, 0.503, 0.0139], ["N", 0.4986, 0.8322, 0.0137], ["N", 0.5005, 0.3414, 0.0148], ["N", 0.6698, 0.6674, 0.0141], ["N", 0.8328, 0.0008, 0.0151], ["N", 0.6657, 0.1691, 0.0148], ["N", 0.8311, 0.5028, 0.0141], ["N", 0.0005, 0.8359, 0.0149], ["N", 0.0003, 0.3353, 0.0148], ["Ga", 0.1658, 0.6673, 0.0567], ["Ga", 0.333, 0.0007, 0.0575], ["Ga", 0.1677, 0.1687, 0.0577], ["Ga", 0.3331, 0.5001, 0.057], ["Ga", 0.4995, 0.8327, 0.0573], ["Ga", 0.4999, 0.3345, 0.0576], ["Ga", 0.6675, 0.6661, 0.0572], ["Ga", 0.8331, 0.9999, 0.0581], ["Ga", 0.6664, 0.1669, 0.0578], ["Ga", 0.8335, 0.5009, 0.0572], ["Ga", 0.9999, 0.8326, 0.0576], ["Ga", 0.001, 0.334, 0.0575], ["N", 0.0, 0.5, 0.0714], ["N", 0.1667, 0.8333, 0.0714], ["N", 0.0, 0.0, 0.0714], ["N", 0.1667, 0.3333, 0.0714], ["N", 0.3333, 0.6667, 0.0714], ["N", 0.3333, 0.1667, 0.0714], ["N", 0.5, 0.5, 0.0714], ["N", 0.6667, 0.8333, 0.0714], ["N", 0.5, 0.0, 0.0714], ["N", 0.6667, 0.3333, 0.0714], ["N", 0.8333, 0.6667, 0.0714], ["N", 0.8333, 0.1667, 0.0714], ["Ga", 0.0, 0.5, 0.1145], ["Ga", 0.1667, 0.8333, 0.1145], ["Ga", 0.0, 0.0, 0.1145], ["Ga", 0.1667, 0.3333, 0.1145], ["Ga", 0.3333, 0.6667, 0.1145], ["Ga", 0.3333, 0.1667, 0.1145], ["Ga", 0.5, 0.5, 0.1145], ["Ga", 0.6667, 0.8333, 0.1145], ["Ga", 0.5, 0.0, 0.1145], ["Ga", 0.6667, 0.3333, 0.1145], ["Ga", 0.8333, 0.6667, 0.1145], ["Ga", 0.8333, 0.1667, 0.1145], ["N", 0.1667, 0.6667, 0.1286], ["N", 0.3333, 1.0, 0.1286], ["N", 0.1667, 0.1667, 0.1286], ["N", 0.3333, 0.5, 0.1286], ["N", 0.5, 0.8333, 0.1286], ["N", 0.5, 0.3333, 0.1286], ["N", 0.6667, 0.6667, 0.1286], ["N", 0.8333, 1.0, 0.1286], ["N", 0.6667, 0.1667, 0.1286], ["N", 0.8333, 0.5, 0.1286], ["N", 0.0, 0.8333, 0.1286], ["N", 1.0, 0.3333, 0.1286], ["Ga", 0.1667, 0.6667, 0.1718], ["Ga", 0.3333, 1.0, 0.1718], ["Ga", 0.1667, 0.1667, 0.1718], ["Ga", 0.3333, 0.5, 0.1718], ["Ga", 0.5, 0.8333, 0.1718], ["Ga", 0.5, 0.3333, 0.1718], ["Ga", 0.6667, 0.6667, 0.1718], ["Ga", 0.8333, 1.0, 0.1718], ["Ga", 0.6667, 0.1667, 0.1718], ["Ga", 0.8333, 0.5, 0.1718], ["Ga", 0.0, 0.8333, 0.1718], ["Ga", 1.0, 0.3333, 0.1718], ["N", 0.0, 0.5, 0.1859], ["N", 0.1667, 0.8333, 0.1859], ["N", 0.0, 0.0, 0.1859], ["N", 0.1667, 0.3333, 0.1859], ["N", 0.3333, 0.6667, 0.1859], ["N", 0.3333, 0.1667, 0.1859], ["N", 0.5, 0.5, 0.1859], ["N", 0.6667, 0.8333, 0.1859], ["N", 0.5, 0.0, 0.1859], ["N", 0.6667, 0.3333, 0.1859], ["N", 0.8333, 0.6667, 0.1859], ["N", 0.8333, 0.1667, 0.1859], ["Ga", 0.0, 0.5, 0.2291], ["Ga", 0.1667, 0.8333, 0.2291], ["Ga", 0.0, 0.0, 0.2291], ["Ga", 0.1667, 0.3333, 0.2291], ["Ga", 0.3333, 0.6667, 0.2291], ["Ga", 0.3333, 0.1667, 0.2291], ["Ga", 0.5, 0.5, 0.2291], ["Ga", 0.6667, 0.8333, 0.2291], ["Ga", 0.5, 0.0, 0.2291], ["Ga", 0.6667, 0.3333, 0.2291], ["Ga", 0.8333, 0.6667, 0.2291], ["Ga", 0.8333, 0.1667, 0.2291], ["N", 0.1667, 0.6667, 0.2432], ["N", 0.3333, 1.0, 0.2432], ["N", 0.1667, 0.1667, 0.2432], ["N", 0.3333, 0.5, 0.2432], ["N", 0.5, 0.8333, 0.2432], ["N", 0.5, 0.3333, 0.2432], ["N", 0.6667, 0.6667, 0.2432], ["N", 0.8333, 1.0, 0.2432], ["N", 0.6667, 0.1667, 0.2432], ["N", 0.8333, 0.5, 0.2432], ["N", 0.0, 0.8333, 0.2432], ["N", 1.0, 0.3333, 0.2432], ["H", 0.3333, 1.0, 0.2657], ["H", 0.1667, 0.1667, 0.2657], ["H", 0.3333, 0.5, 0.2657], ["H", 0.5, 0.8333, 0.2657], ["H", 0.6667, 0.6667, 0.2657], ["H", 0.6667, 0.1667, 0.2657], ["H", 0.8333, 0.5, 0.2657], ["H", 0.0, 0.8333, 0.2657], ["H", 1.0, 0.3333, 0.2657], ["O", 0.6359, 0.4655, 0.7021], ["O", 0.6623, 0.3568, 0.6571], ["O", 0.7004, 0.2433, 0.8452], ["Zr", 0.0394, 0.5596, 0.8135], ["O", 0.8624, 0.1277, 0.8658], ["Zr", 0.1673, 0.8953, 0.797], ["O", 0.7037, 0.835, 0.9607], ["O", 0.3306, 0.9038, 0.8956], ["Al", 0.8333, 0.8988, 0.7773], ["O", 0.7312, 0.9639, 0.7577], ["O", 0.1201, 0.2014, 0.8731], ["O", 0.6189, 0.5947, 0.9096], ["Al", 0.1808, 0.061, 0.9461], ["O", 0.1653, 0.3614, 0.9587], ["Al", 0.3174, 0.0358, 0.6781], ["O", 0.136, 0.7753, 0.8317], ["Al", 0.6702, 0.8431, 0.8335], ["O", 0.4286, 0.2288, 0.9055], ["Zr", 0.6582, 0.5214, 0.8048], ["O", 0.8554, 0.9972, 0.9127], ["Zr", 0.8222, 0.174, 0.7348], ["O", 0.1158, 0.7226, 0.7666], ["N", 0.8321, 0.9631, 0.8141], ["O", 0.845, 0.6676, 0.6601], ["O", 0.3768, 0.9563, 0.7916], ["O", 0.8219, 0.1414, 0.9617], ["O", 0.4702, 0.4933, 0.777], ["Zr", 0.5373, 0.9498, 0.7655], ["O", 0.6111, 0.1281, 0.7418], ["O", 0.6547, 0.1194, 0.9109], ["N", 0.8741, 0.5735, 0.7989], ["O", 0.8497, 0.8272, 0.7034], ["O", 0.3741, 0.6824, 0.6614], ["O", 0.9541, 0.3384, 0.9087], ["Zr", 0.8655, 0.0169, 0.6815], ["Al", 0.3138, 0.0615, 0.8898], ["Zr", 0.1883, 0.6877, 0.8712], ["O", 0.4644, 0.1844, 0.6994], ["O", 0.9601, 0.4546, 0.9599], ["O", 0.7225, 0.7138, 0.7679], ["Al", 0.0129, 0.8387, 0.6844], ["O", 0.0126, 0.0231, 0.9623], ["Zr", 0.0514, 0.3379, 0.8682], ["O", 0.876, 0.6881, 0.9585], ["O", 0.5703, 0.668, 0.822], ["O", 0.811, 0.3419, 0.7173], ["Zr", 0.8943, 0.6637, 0.7564], ["Zr", 0.1987, 0.1781, 0.7263], ["O", 0.3003, 0.6618, 0.9588], ["Al", 0.4984, 0.3313, 0.6749], ["Zr", 0.3065, 0.491, 0.6839], ["Zr", 0.9777, 0.0051, 0.8796], ["O", 0.167, 0.2529, 0.7647], ["N", 0.1352, 0.9984, 0.9079], ["Al", 0.5851, 0.6914, 0.9365], ["Al", 0.8494, 0.0033, 0.9505], ["O", 0.7283, 0.4106, 0.9092], ["N", 0.4381, 0.722, 0.7697], ["Zr", 0.0138, 0.7718, 0.927], ["Zr", 0.5794, 0.2903, 0.7353], ["O", 0.9845, 0.8742, 0.7711], ["Zr", 0.2496, 0.6668, 0.7468], ["Zr", 0.5108, 0.0896, 0.8291], ["O", 0.4523, 0.9818, 0.6616], ["Zr", 0.8447, 0.4827, 0.6849], ["Zr", 0.544, 0.3822, 0.9307], ["Zr", 0.7839, 0.2827, 0.935], ["N", 0.9998, 0.3407, 0.8241], ["O", 0.6472, 0.104, 0.7952], ["O", 0.9847, 0.1452, 0.7155], ["O", 0.1993, 0.0789, 0.8076], ["O", 0.3753, 0.2081, 0.7523], ["O", 0.6661, 0.8249, 0.6609], ["O", 0.3315, 0.2025, 0.9607], ["O", 0.5303, 0.6601, 0.7146], ["O", 0.5119, 0.5322, 0.9588], ["O", 0.3982, 0.8522, 0.7239], ["Al", 0.7291, 0.6704, 0.8784], ["O", 0.6451, 0.3226, 0.961], ["O", 0.7311, 0.8282, 0.8691], ["O", 0.2685, 0.6392, 0.8359], ["O", 0.6993, 0.4715, 0.7576], ["O", 0.9907, 0.9651, 0.658], ["O", 0.1729, 0.3665, 0.6568], ["O", 0.9819, 0.4938, 0.658], ["O", 0.919, 0.2338, 0.773], ["O", 0.1289, 0.6793, 0.9183], ["O", 0.1777, 0.897, 0.9591], ["O", 0.3317, 0.3377, 0.7034], ["Zr", 0.6783, 0.6633, 0.6861], ["O", 0.5266, 0.8, 0.9171], ["Zr", 0.6707, 0.9807, 0.8869], ["Zr", 0.8161, 0.1433, 0.8198], ["N", 0.7029, 0.5422, 0.8503], ["O", 0.6926, 0.0041, 0.7031], ["O", 0.1675, 0.9991, 0.7049], ["O", 0.2065, 0.5312, 0.7159], ["O", 0.9564, 0.6666, 0.7114], ["Zr", 0.1299, 0.4852, 0.9344], ["Al", 0.5465, 0.6477, 0.7541], ["Al", 0.0935, 0.3303, 0.7891], ["O", 0.4973, 0.4938, 0.6591], ["O", 0.4791, 0.9855, 0.9615], ["O", 0.3586, 0.0746, 0.8529], ["O", 0.9076, 0.7643, 0.8903], ["N", 0.5848, 0.9496, 0.8454], ["N", 0.9961, 0.5309, 0.8605], ["Zr", 0.7809, 0.4266, 0.8656], ["O", 0.5252, 0.308, 0.8083], ["O", 0.2556, 0.3778, 0.8143], ["Zr", 0.3337, 0.2666, 0.7928], ["O", 0.3503, 0.1834, 0.655], ["Zr", 0.3754, 0.8416, 0.9339], ["Zr", 0.5054, 0.8653, 0.6868], ["Zr", 0.3722, 0.5873, 0.8073], ["O", 0.8553, 0.1496, 0.6558], ["O", 0.1657, 0.5153, 0.781], ["O", 0.2106, 0.5205, 0.8913], ["O", 0.1693, 0.8668, 0.6616]]}, "structure_after_r2scan": {"lattice_angstrom": [[9.567, 5.524, 0.0], [-9.567, 5.524, 0.0], [0.0, 0.0, 45.355]], "sites_fractional": [["Ga", 0.0001, 0.4965, 0.6185], ["Ga", 0.1664, 0.8329, 0.6206], ["Ga", 0.0006, 0.9939, 0.6177], ["Ga", 0.1635, 0.332, 0.6175], ["Ga", 0.3369, 0.6664, 0.6201], ["Ga", 0.3321, 0.1672, 0.6153], ["Ga", 0.4987, 0.497, 0.6174], ["Ga", 0.6676, 0.831, 0.6186], ["Ga", 0.4948, 0.9997, 0.6198], ["Ga", 0.6671, 0.3332, 0.6174], ["Ga", 0.8365, 0.6633, 0.6184], ["Ga", 0.8355, 0.1648, 0.6173], ["N", 0.1702, 0.6673, 0.6064], ["N", 0.3309, 0.9972, 0.6041], ["N", 0.1629, 0.1648, 0.604], ["N", 0.3344, 0.501, 0.6042], ["N", 0.5017, 0.8353, 0.6057], ["N", 0.5006, 0.3338, 0.6029], ["N", 0.668, 0.6646, 0.6051], ["N", 0.8332, 0.9943, 0.6038], ["N", 0.6644, 0.1629, 0.6054], ["N", 0.8346, 0.4986, 0.6036], ["N", 0.0014, 0.8283, 0.6039], ["N", 0.999, 0.3323, 0.6032], ["Ga", 0.1674, 0.6672, 0.5625], ["Ga", 0.3328, 0.9987, 0.5614], ["Ga", 0.1656, 0.1665, 0.5611], ["Ga", 0.3335, 0.5006, 0.5614], ["Ga", 0.5002, 0.8338, 0.5621], ["Ga", 0.5006, 0.334, 0.5606], ["Ga", 0.6673, 0.6666, 0.5617], ["Ga", 0.8333, 0.999, 0.5613], ["Ga", 0.666, 0.1658, 0.5618], ["Ga", 0.8338, 0.5002, 0.5612], ["Ga", 0.0005, 0.8324, 0.5614], ["Ga", 0.9999, 0.3336, 0.561], ["N", 0.0, 0.5, 0.5473], ["N", 0.1667, 0.8333, 0.5473], ["N", 0.0, 0.0, 0.5473], ["N", 0.1667, 0.3333, 0.5473], ["N", 0.3333, 0.6667, 0.5473], ["N", 0.3333, 0.1667, 0.5473], ["N", 0.5, 0.5, 0.5473], ["N", 0.6667, 0.8333, 0.5473], ["N", 0.5, 0.0, 0.5473], ["N", 0.6667, 0.3333, 0.5473], ["N", 0.8333, 0.6667, 0.5473], ["N", 0.8333, 0.1667, 0.5473], ["Ga", 0.0, 0.5, 0.5041], ["Ga", 0.1667, 0.8333, 0.5041], ["Ga", 0.0, 0.0, 0.5041], ["Ga", 0.1667, 0.3333, 0.5041], ["Ga", 0.3333, 0.6667, 0.5041], ["Ga", 0.3333, 0.1667, 0.5041], ["Ga", 0.5, 0.5, 0.5041], ["Ga", 0.6667, 0.8333, 0.5041], ["Ga", 0.5, 0.0, 0.5041], ["Ga", 0.6667, 0.3333, 0.5041], ["Ga", 0.8333, 0.6667, 0.5041], ["Ga", 0.8333, 0.1667, 0.5041], ["N", 0.1667, 0.6667, 0.49], ["N", 0.3333, 1.0, 0.49], ["N", 0.1667, 0.1667, 0.49], ["N", 0.3333, 0.5, 0.49], ["N", 0.5, 0.8333, 0.49], ["N", 0.5, 0.3333, 0.49], ["N", 0.6667, 0.6667, 0.49], ["N", 0.8333, 1.0, 0.49], ["N", 0.6667, 0.1667, 0.49], ["N", 0.8333, 0.5, 0.49], ["N", 0.0, 0.8333, 0.49], ["N", 1.0, 0.3333, 0.49], ["Ga", 0.1667, 0.6667, 0.4468], ["Ga", 0.3333, 1.0, 0.4468], ["Ga", 0.1667, 0.1667, 0.4468], ["Ga", 0.3333, 0.5, 0.4468], ["Ga", 0.5, 0.8333, 0.4468], ["Ga", 0.5, 0.3333, 0.4468], ["Ga", 0.6667, 0.6667, 0.4468], ["Ga", 0.8333, 1.0, 0.4468], ["Ga", 0.6667, 0.1667, 0.4468], ["Ga", 0.8333, 0.5, 0.4468], ["Ga", 0.0, 0.8333, 0.4468], ["Ga", 1.0, 0.3333, 0.4468], ["N", 0.0, 0.5, 0.4327], ["N", 0.1667, 0.8333, 0.4327], ["N", 0.0, 0.0, 0.4327], ["N", 0.1667, 0.3333, 0.4327], ["N", 0.3333, 0.6667, 0.4327], ["N", 0.3333, 0.1667, 0.4327], ["N", 0.5, 0.5, 0.4327], ["N", 0.6667, 0.8333, 0.4327], ["N", 0.5, 0.0, 0.4327], ["N", 0.6667, 0.3333, 0.4327], ["N", 0.8333, 0.6667, 0.4327], ["N", 0.8333, 0.1667, 0.4327], ["Ga", 0.0, 0.5, 0.3896], ["Ga", 0.1667, 0.8333, 0.3896], ["Ga", 0.0, 0.0, 0.3896], ["Ga", 0.1667, 0.3333, 0.3896], ["Ga", 0.3333, 0.6667, 0.3896], ["Ga", 0.3333, 0.1667, 0.3896], ["Ga", 0.5, 0.5, 0.3896], ["Ga", 0.6667, 0.8333, 0.3896], ["Ga", 0.5, 0.0, 0.3896], ["Ga", 0.6667, 0.3333, 0.3896], ["Ga", 0.8333, 0.6667, 0.3896], ["Ga", 0.8333, 0.1667, 0.3896], ["N", 0.1667, 0.6667, 0.3755], ["N", 0.3333, 1.0, 0.3755], ["N", 0.1667, 0.1667, 0.3755], ["N", 0.3333, 0.5, 0.3755], ["N", 0.5, 0.8333, 0.3755], ["N", 0.5, 0.3333, 0.3755], ["N", 0.6667, 0.6667, 0.3755], ["N", 0.8333, 1.0, 0.3755], ["N", 0.6667, 0.1667, 0.3755], ["N", 0.8333, 0.5, 0.3755], ["N", 0.0, 0.8333, 0.3755], ["N", 1.0, 0.3333, 0.3755], ["H", 0.3333, 1.0, 0.353], ["H", 0.1667, 0.1667, 0.353], ["H", 0.3333, 0.5, 0.353], ["H", 0.5, 0.8333, 0.353], ["H", 0.6667, 0.6667, 0.353], ["H", 0.6667, 0.1667, 0.353], ["H", 0.8333, 0.5, 0.353], ["H", 0.0, 0.8333, 0.353], ["H", 1.0, 0.3333, 0.353], ["Ga", 0.9931, 0.4956, 0.9996], ["Ga", 0.1687, 0.8427, 0.9995], ["Ga", 0.0049, 0.004, 0.0037], ["Ga", 0.1668, 0.3352, 0.9985], ["Ga", 0.3281, 0.665, 0.9997], ["Ga", 0.3377, 0.1748, 0.0004], ["Ga", 0.4999, 0.5051, 0.9995], ["Ga", 0.6679, 0.8309, 0.0017], ["Ga", 0.4995, 0.0012, 0.0009], ["Ga", 0.6639, 0.3349, 0.0013], ["Ga", 0.8384, 0.6703, 0.9982], ["Ga", 0.8341, 0.1676, 0.0024], ["N", 0.1618, 0.6691, 0.0126], ["N", 0.3351, 0.0057, 0.0147], ["N", 0.1698, 0.1728, 0.015], ["N", 0.3329, 0.5023, 0.0138], ["N", 0.4992, 0.831, 0.0137], ["N", 0.501, 0.3402, 0.0145], ["N", 0.6704, 0.6663, 0.0142], ["N", 0.8335, 0.9995, 0.0151], ["N", 0.6664, 0.1681, 0.0145], ["N", 0.8316, 0.5016, 0.014], ["N", 0.0012, 0.8353, 0.0149], ["N", 0.0008, 0.3342, 0.0148], ["Ga", 0.1656, 0.6671, 0.0565], ["Ga", 0.3331, 0.0008, 0.0573], ["Ga", 0.1679, 0.1687, 0.0576], ["Ga", 0.3332, 0.5, 0.0568], ["Ga", 0.4995, 0.8326, 0.0571], ["Ga", 0.4999, 0.3345, 0.0573], ["Ga", 0.6676, 0.6659, 0.057], ["Ga", 0.8332, 0.9998, 0.058], ["Ga", 0.6664, 0.1669, 0.0575], ["Ga", 0.8334, 0.5007, 0.0569], ["Ga", 0.9999, 0.8325, 0.0575], ["Ga", 0.0011, 0.334, 0.0573], ["N", 0.0, 0.5, 0.0714], ["N", 0.1667, 0.8333, 0.0714], ["N", 0.0, 0.0, 0.0714], ["N", 0.1667, 0.3333, 0.0714], ["N", 0.3333, 0.6667, 0.0714], ["N", 0.3333, 0.1667, 0.0714], ["N", 0.5, 0.5, 0.0714], ["N", 0.6667, 0.8333, 0.0714], ["N", 0.5, 0.0, 0.0714], ["N", 0.6667, 0.3333, 0.0714], ["N", 0.8333, 0.6667, 0.0714], ["N", 0.8333, 0.1667, 0.0714], ["Ga", 0.0, 0.5, 0.1145], ["Ga", 0.1667, 0.8333, 0.1145], ["Ga", 0.0, 0.0, 0.1145], ["Ga", 0.1667, 0.3333, 0.1145], ["Ga", 0.3333, 0.6667, 0.1145], ["Ga", 0.3333, 0.1667, 0.1145], ["Ga", 0.5, 0.5, 0.1145], ["Ga", 0.6667, 0.8333, 0.1145], ["Ga", 0.5, 0.0, 0.1145], ["Ga", 0.6667, 0.3333, 0.1145], ["Ga", 0.8333, 0.6667, 0.1145], ["Ga", 0.8333, 0.1667, 0.1145], ["N", 0.1667, 0.6667, 0.1286], ["N", 0.3333, 1.0, 0.1286], ["N", 0.1667, 0.1667, 0.1286], ["N", 0.3333, 0.5, 0.1286], ["N", 0.5, 0.8333, 0.1286], ["N", 0.5, 0.3333, 0.1286], ["N", 0.6667, 0.6667, 0.1286], ["N", 0.8333, 1.0, 0.1286], ["N", 0.6667, 0.1667, 0.1286], ["N", 0.8333, 0.5, 0.1286], ["N", 0.0, 0.8333, 0.1286], ["N", 1.0, 0.3333, 0.1286], ["Ga", 0.1667, 0.6667, 0.1718], ["Ga", 0.3333, 1.0, 0.1718], ["Ga", 0.1667, 0.1667, 0.1718], ["Ga", 0.3333, 0.5, 0.1718], ["Ga", 0.5, 0.8333, 0.1718], ["Ga", 0.5, 0.3333, 0.1718], ["Ga", 0.6667, 0.6667, 0.1718], ["Ga", 0.8333, 1.0, 0.1718], ["Ga", 0.6667, 0.1667, 0.1718], ["Ga", 0.8333, 0.5, 0.1718], ["Ga", 0.0, 0.8333, 0.1718], ["Ga", 1.0, 0.3333, 0.1718], ["N", 0.0, 0.5, 0.1859], ["N", 0.1667, 0.8333, 0.1859], ["N", 0.0, 0.0, 0.1859], ["N", 0.1667, 0.3333, 0.1859], ["N", 0.3333, 0.6667, 0.1859], ["N", 0.3333, 0.1667, 0.1859], ["N", 0.5, 0.5, 0.1859], ["N", 0.6667, 0.8333, 0.1859], ["N", 0.5, 0.0, 0.1859], ["N", 0.6667, 0.3333, 0.1859], ["N", 0.8333, 0.6667, 0.1859], ["N", 0.8333, 0.1667, 0.1859], ["Ga", 0.0, 0.5, 0.2291], ["Ga", 0.1667, 0.8333, 0.2291], ["Ga", 0.0, 0.0, 0.2291], ["Ga", 0.1667, 0.3333, 0.2291], ["Ga", 0.3333, 0.6667, 0.2291], ["Ga", 0.3333, 0.1667, 0.2291], ["Ga", 0.5, 0.5, 0.2291], ["Ga", 0.6667, 0.8333, 0.2291], ["Ga", 0.5, 0.0, 0.2291], ["Ga", 0.6667, 0.3333, 0.2291], ["Ga", 0.8333, 0.6667, 0.2291], ["Ga", 0.8333, 0.1667, 0.2291], ["N", 0.1667, 0.6667, 0.2432], ["N", 0.3333, 1.0, 0.2432], ["N", 0.1667, 0.1667, 0.2432], ["N", 0.3333, 0.5, 0.2432], ["N", 0.5, 0.8333, 0.2432], ["N", 0.5, 0.3333, 0.2432], ["N", 0.6667, 0.6667, 0.2432], ["N", 0.8333, 1.0, 0.2432], ["N", 0.6667, 0.1667, 0.2432], ["N", 0.8333, 0.5, 0.2432], ["N", 0.0, 0.8333, 0.2432], ["N", 1.0, 0.3333, 0.2432], ["H", 0.3333, 1.0, 0.2657], ["H", 0.1667, 0.1667, 0.2657], ["H", 0.3333, 0.5, 0.2657], ["H", 0.5, 0.8333, 0.2657], ["H", 0.6667, 0.6667, 0.2657], ["H", 0.6667, 0.1667, 0.2657], ["H", 0.8333, 0.5, 0.2657], ["H", 0.0, 0.8333, 0.2657], ["H", 1.0, 0.3333, 0.2657], ["O", 0.6353, 0.4589, 0.7023], ["O", 0.66, 0.3509, 0.6572], ["O", 0.6969, 0.2308, 0.8446], ["Zr", 0.0368, 0.5501, 0.8129], ["O", 0.8608, 0.1188, 0.8654], ["Zr", 0.1648, 0.8859, 0.797], ["O", 0.7046, 0.8319, 0.9608], ["O", 0.3301, 0.8982, 0.8957], ["Al", 0.8299, 0.889, 0.7768], ["O", 0.7279, 0.9531, 0.7571], ["O", 0.1187, 0.1906, 0.8726], ["O", 0.6215, 0.5904, 0.9094], ["Al", 0.1799, 0.0561, 0.9458], ["O", 0.1638, 0.3567, 0.9588], ["Al", 0.3165, 0.0297, 0.6782], ["O", 0.133, 0.7666, 0.8318], ["Al", 0.668, 0.8328, 0.8335], ["O", 0.4278, 0.2224, 0.9048], ["Zr", 0.6558, 0.5118, 0.8045], ["O", 0.8536, 0.9888, 0.9126], ["Zr", 0.8204, 0.1656, 0.7352], ["O", 0.112, 0.7127, 0.7668], ["N", 0.8276, 0.9526, 0.8136], ["O", 0.8447, 0.6625, 0.66], ["O", 0.3738, 0.9452, 0.7916], ["O", 0.8214, 0.1368, 0.9618], ["O", 0.4669, 0.4836, 0.7768], ["Zr", 0.5345, 0.9391, 0.7652], ["O", 0.6103, 0.1211, 0.7422], ["O", 0.6542, 0.1112, 0.9109], ["N", 0.8725, 0.5639, 0.7983], ["O", 0.8495, 0.8218, 0.7033], ["O", 0.3736, 0.6752, 0.6612], ["O", 0.9527, 0.3299, 0.9089], ["Zr", 0.8642, 0.0108, 0.6817], ["Al", 0.3128, 0.0542, 0.8893], ["Zr", 0.1839, 0.6783, 0.8708], ["O", 0.4634, 0.1769, 0.6995], ["O", 0.959, 0.4498, 0.9598], ["O", 0.7188, 0.7036, 0.7675], ["Al", 0.0113, 0.8322, 0.6842], ["O", 0.0132, 0.0216, 0.9623], ["Zr", 0.0515, 0.3277, 0.8679], ["O", 0.8756, 0.6855, 0.9584], ["O", 0.5675, 0.6576, 0.8222], ["O", 0.8116, 0.3338, 0.7174], ["Zr", 0.8914, 0.6546, 0.7562], ["Zr", 0.1975, 0.171, 0.7264], ["O", 0.2986, 0.6574, 0.9588], ["Al", 0.4961, 0.3254, 0.6756], ["Zr", 0.3078, 0.4848, 0.684], ["Zr", 0.9758, 0.9949, 0.8795], ["O", 0.1667, 0.2465, 0.7645], ["N", 0.1338, 0.9899, 0.9079], ["Al", 0.5883, 0.6875, 0.9363], ["Al", 0.8498, 0.9998, 0.9502], ["O", 0.726, 0.4016, 0.9087], ["N", 0.4347, 0.7118, 0.7698], ["Zr", 0.0148, 0.7665, 0.9269], ["Zr", 0.5757, 0.2811, 0.7359], ["O", 0.9808, 0.8641, 0.7706], ["Zr", 0.2462, 0.6575, 0.7468], ["Zr", 0.5075, 0.073, 0.8292], ["O", 0.4509, 0.9747, 0.6615], ["Zr", 0.8419, 0.4731, 0.6852], ["Zr", 0.5424, 0.3765, 0.9299], ["Zr", 0.7825, 0.2762, 0.9347], ["N", 0.9985, 0.332, 0.8241], ["O", 0.6437, 0.0907, 0.7952], ["O", 0.9834, 0.1378, 0.7155], ["O", 0.1939, 0.0688, 0.8067], ["O", 0.3712, 0.1975, 0.7524], ["O", 0.6655, 0.8186, 0.6608], ["O", 0.3311, 0.1977, 0.9604], ["O", 0.5283, 0.6521, 0.7143], ["O", 0.5133, 0.5291, 0.9587], ["O", 0.397, 0.8424, 0.7239], ["Al", 0.7311, 0.6627, 0.8779], ["O", 0.6442, 0.3186, 0.9606], ["O", 0.7327, 0.8206, 0.8688], ["O", 0.2656, 0.6303, 0.8356], ["O", 0.6965, 0.4618, 0.7576], ["O", 0.9888, 0.9599, 0.6578], ["O", 0.174, 0.3597, 0.6569], ["O", 0.9795, 0.487, 0.6581], ["O", 0.917, 0.2215, 0.7735], ["O", 0.1283, 0.6725, 0.918], ["O", 0.1763, 0.8924, 0.9592], ["O", 0.3332, 0.3304, 0.7031], ["Zr", 0.6784, 0.6567, 0.6862], ["O", 0.5274, 0.7933, 0.9172], ["Zr", 0.6713, 0.9729, 0.8868], ["Zr", 0.815, 0.1343, 0.8195], ["N", 0.702, 0.5317, 0.8502], ["O", 0.6905, 0.997, 0.7029], ["O", 0.1664, 0.9922, 0.7047], ["O", 0.2074, 0.5221, 0.7162], ["O", 0.9534, 0.6578, 0.7112], ["Zr", 0.1284, 0.4794, 0.9339], ["Al", 0.5419, 0.6375, 0.7539], ["Al", 0.092, 0.3204, 0.7893], ["O", 0.4978, 0.4886, 0.6591], ["O", 0.4788, 0.9798, 0.9613], ["O", 0.3553, 0.0659, 0.8523], ["O", 0.91, 0.758, 0.8898], ["N", 0.5804, 0.936, 0.8458], ["N", 0.9932, 0.5211, 0.8601], ["Zr", 0.7777, 0.4142, 0.8652], ["O", 0.5231, 0.3004, 0.8079], ["O", 0.2521, 0.3671, 0.8146], ["Zr", 0.3315, 0.2572, 0.7931], ["O", 0.3502, 0.1776, 0.6551], ["Zr", 0.3771, 0.8364, 0.9335], ["Zr", 0.5041, 0.8578, 0.6868], ["Zr", 0.3694, 0.5765, 0.8076], ["O", 0.8537, 0.1436, 0.6559], ["O", 0.1625, 0.5046, 0.7807], ["O", 0.2086, 0.5115, 0.8911], ["O", 0.1679, 0.8617, 0.6613]]}, "definitions": "The barrier for holes is the channel's valence edge less the insulator's, and that for electrons is the insulator's conduction edge less the channel's. By our own rule, the glass's valence edge passes over one filled level for every 20 anions, which in oxides usually puts it 0.2 to 0.7 eV under the highest, and with nitrogen can put it further. Its conduction edge passes over up to as many empty levels that are spread over fewer than ten atoms.", "run_times": ["r²SCAN and HSE06 on the channel's crystal (4 atoms): 11 s on 16 vCPUs (Intel Xeon).", "melt, quench and vibrations of the glass with PET-MAD, 6 runs (110 atoms): 2,106 to 2,464 s each on 4 vCPUs (AMD EPYC).", "r²SCAN relaxation of the glass in the DFT code, 6 runs (110 atoms): 130 to 495 s each on 16 vCPUs (AMD EPYC, Intel Xeon).", "levels of the glass in the DFT code, once with HSE06 and twice with dielectric-dependent PBE0, 6 runs (110 atoms): 239 to 663 s each on 16 vCPUs (AMD EPYC, Intel Xeon).", "melt and quench of the insulator on the channel with PET-MAD, 10 runs (287 atoms): 683 to 1,564 s each on 16 vCPUs (AMD EPYC, Intel Xeon).", "r²SCAN relaxation of the stack in the DFT code, 10 runs (377 atoms): 298 to 596 s each on 16 vCPUs (AMD EPYC, Intel Xeon)."]}